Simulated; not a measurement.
{"formula": "YCuMnTe3", "space_group": "Cmcm", "property": "magnetocrystalline anisotropy and orbital moments", "method": {"name": "r²SCAN with spin–orbit coupling, in the projected form, by second variation", "program": "dft", "known_error": "On insulators with first-row d³ or high-spin d⁵ ions in our tests, it missed the measured anisotropy by up to 0.35 meV per magnetic atom. On eight of those in the DFT code, second variation missed by up to 0.13 meV, which was half of that crystal's measured value, and gave the wrong sign for one with a tiny anisotropy. r²SCAN has no unique form for spins that can tilt. On 60 random magnets with small cells, in the DFT code but with older PAW data and coarser k-meshes, the spin–orbit part in its multicollinear form, which we trust less, differed from the projected form's by a median of 21%, and had the other sign for 6. In the projected form, second variation came within 10% of self-consistent runs for 56 of the 58 of those that had both."}, "notes": ["None of the insulators with first-row d³ or high-spin d⁵ ions that we set against measurement had a measured anisotropy over 0.3 meV per magnetic atom. Where the calculated one was larger, PBE and r²SCAN have differed by as much as a factor of two or three.", "The anisotropy is for 0 K, and includes the dipolar energy. We haven't tested the orbital moments against measurements.", "An element's sites are numbered as they come in the structure.", "The remaining notes are on the crystal's structure and ground state.", "The ground state's two gaps alone don't show whether spin–orbit coupling has inverted the bands.", "Without a U, the gap in r²SCAN+rVV10 of a compound with moments on an open d shell can be several times too narrow.", "With spin–orbit coupling a gap in r²SCAN+rVV10 is usually too narrow, unless the bands are inverted, so it needn't be nearer the real one than the gap without.", "r²SCAN+rVV10 can choose the wrong magnetic order, or give one to a crystal that really has none."], "structure": {"cell": {"a": 4.131, "b": 14.502, "c": 11.302}, "sites": [["Y", "4a", 0, 0, 0], ["Cu", "4c", 0, 0.479, 0.25], ["Mn", "4c", 0, 0.8669, 0.25], ["Te", "4c", 0, 0.0857, 0.25], ["Te", "8f", 0, 0.3527, 0.0742]], "relaxed_in": "r²SCAN+rVV10", "starting_structure": "a calculated one from the Open Quantum Materials Database"}, "values": {"anisotropy_constant_MJ_per_m3": 0.42, "anisotropy_energy_meV_per_magnetic_atom": 0.44, "easy_axis": "b", "hard_axis": "a", "direction_is_clear_of_the_known_error": true, "orbital_moments_μB": {"spins along b": {"Cu": 0.004, "Mn": 0.038, "Te1": 0.004}, "spins along c": {"Cu": 0.004, "Mn": 0.032, "Te1": 0.005}}}, "ground_state": {"method": "r²SCAN+rVV10", "program": "dft", "energy_above_hull_meV_per_atom": 83, "magnetic_order": "antiferromagnetic"}, "notes_on_the_results": {"notes": ["In the calculated order, spins are parallel out to 4.13 Å, and opposed in all of the Mn–Mn pairs at 6.84 Å and in all at 6.91 Å. The real crystal's pattern can be another.", "Spin–orbit coupling is added to the collinear state by second variation. In r²SCAN the spin moments within atomic spheres are Cu ±0.06, Mn ±4.27, Te1 ±0.03, Te2 ±0.03 μB. Without spin–orbit coupling, and on a rough k-mesh, the gap is about 0.4 eV.", "The easiest direction is b. Spins along c cost 0.44 meV per magnetic atom more, and along a, the hardest, 0.63. The barrier between the first two is K = 0.42 MJ/m³, to within about 0.05 from the k-points and their smearing.", "In meV per magnetic atom, the energy along c less that along b is made of +0.41 from spin–orbit coupling in second variation and +0.03 from the dipolar fields between the atoms (without a sample's shape). Half the change in each element's spin–orbit energy is Y +0.01, Cu −0.02, Mn +0.07, Te +0.34. That splits what two elements cause together equally between them, and would add up to the first part if second order were exact.", "Orbital moments are means over a site's atoms, projected on orthogonalised (Löwdin) atomic orbitals, in second variation, and positive where parallel to the atom's spin.", "The dipolar part is summed over the spin density of the run without spin–orbit coupling. It leaves out each atom's field on itself, taking an atom to be all the points that lie nearest to it.", "In its projected form, r²SCAN sees the spin density only along the direction that is being tested, so a tilt of the spins away from that direction has no exchange field.", "The finest k-mesh has 648 points, with a smearing of 0.05 eV. The directions are compared by their free energies at that smearing. The PAW data and the cutoff, of 528 eV, are the defaults of the DFT code."]}, "run_times": {"this_property": ["r²SCAN single point (12 atoms, 81 k-points, spin-polarised): 2.1 min on 4 vCPUs (Intel Xeon).", "NumPy and SciPy, dipolar sum over the spin density: 19 s on 4 vCPUs (Intel Xeon).", "r²SCAN single point with force-theorem magnetic anisotropy, continued from the converged state (12 atoms, 81 k-points, 648-point k-mesh for the non-self-consistent bands, spin-polarised): 14 min on 4 vCPUs (Intel Xeon).", "Together these used 66 vCPU-minutes."]}}